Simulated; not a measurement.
{"formula": "Zr2Nb2Ru", "space_group": "I4/mmm", "property": "electric field gradients and quadrupole couplings", "method": {"name": "r²SCAN", "program": "dft", "known_error": "In our tests on 74 crystals, 83 quadrupole couplings of various elements lay typically 10% from the measured ones, and within 25% four times in five, though small ones can be far off."}, "notes": ["The gradients are for atoms at rest. Vzz is the tensor's principal value of largest size. A coupling is the size of eQVzz/h, for the isotope's tabulated quadrupole moment Q (Stone, IAEA, INDC(NDS)-0833, 2021)."], "caution": "Some of these results are doubtful; see the notes after them.", "structure": {"cell": {"a": 3.318, "c": 16.901}, "sites": [["Zr", "4e", 0, 0, 0.405], ["Nb", "4e", 0, 0, 0.2064], ["Ru", "2a", 0, 0, 0]], "relaxed_in": "r²SCAN", "starting_structure": "a calculated one from the Alexandria database"}, "values": {"sites": {"Zr": {"Vzz_1e21_V_per_m2": -1.86, "asymmetry": 0.0, "isotope": "91Zr", "quadrupole_coupling_size_MHz": 7.94, "highest_NQR_line_MHz": 2.38}, "Nb": {"Vzz_1e21_V_per_m2": 5.44, "asymmetry": 0.0, "Vzz_axis": "along c", "isotope": "93Nb", "quadrupole_coupling_size_MHz": 42.1, "highest_NQR_line_MHz": 7.01}, "Ru": {"Vzz_1e21_V_per_m2": -4.51, "asymmetry": 0.0, "isotope": "101Ru", "quadrupole_coupling_size_MHz": 50.2, "highest_NQR_line_MHz": 15.1}}}, "ground_state": {"method": "r²SCAN", "program": "dft", "energy_above_hull_meV_per_atom": 29, "magnetic_order": "none"}, "notes_on_the_results": {"notes": ["By Löwdin's projections, Nb's d orbitals hold 4.44 electrons, and dxy + dx²−y² − (dxz + dyz)/2 − dz² is +0.03, with z along the axis of Vzz. These counts move charge from anions to cations, so they compare only between sites with like neighbours, and to about 0.03 electron. A positive imbalance makes Vzz more positive, but uneven p orbitals, which aren't counted, often outweigh it.", "At Zr and Ru, a coarser mesh of k-points may change the gradient by up to a quarter, or by 0.04 × 10²¹ V/m² where it is small."]}, "run_times": {"this_property": ["r²SCAN single point with electric field gradients (5 atoms, 5,400 k-points): 12 s on 16 vCPUs (AMD EPYC).", "r²SCAN single point with electric field gradients (5 atoms, 2,048 k-points): 18 s on 4 vCPUs (AMD EPYC).", "r²SCAN single point (5 atoms, 1,125 k-points): 13 s on 4 vCPUs (AMD EPYC).", "Together these used 5.3 vCPU-minutes."]}}